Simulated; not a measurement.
{"film": "amorphous SiO₂ of ordinary density, built by bond switching", "gas": "CO₂", "method": "Plane-wave PAW DFT in VASP 6.6.1, at Γ, in fixed periodic cells with one neutral molecule or atom of the gas. The learned potential PET-MAD-S 1.6, with D3, proposed the sites and paths, and chose the optimiser's steps. Any structure here was then relaxed on r²SCAN+rVV10's own forces, with a cutoff of 400 eV and VASP's standard PAW datasets for most non-metals. Those settings also gave the vibrations, and leave multiple bonds such as N₂'s about 1% too long. Energies are single points at those structures, with more accurate datasets and a cutoff of 600 eV, in r²SCAN+rVV10, rev-vdW-DF2, PBE0-D3(BJ) and r²SCAN. The last lacks long-range dispersion, and any of them may prefer another site or path than the first's. Spin is assumed to be absent. Energies have no zero-point or thermal term, unless they say so.", "cells": "The film is modelled by 5 periodic cells, with no surface, which were chosen from 12 for a low energy and a wide gap. Each was built from chosen groups, with no dangling bond, by Wooten, Winer and Weaire's bond switching on our own rough springs, at a chosen 2.2 g/cm³, so its chemistry is assumed, and a deposited film has more defects. The learned potential PET-MAD-S 1.6 then relaxed each, with or without a brief anneal, and kept whichever of 50 or more local disturbances lowered it, and r²SCAN+rVV10 relaxed it to zero stress. This case tried 5 of them, with their atoms relaxed again in VASP.", "check_against_measurements": "This case has no verdict of its own. r²SCAN+rVV10's medians, with zero-point energy, were compared with measurements by marks that were set beforehand. For He, Ne, H₂, O₂, Ar and N₂ in plain, melt-quenched amorphous SiO₂ they're 0.07 eV from silica glass's heats of solution on average, and five bind too strongly. That passes the mark of 0.1 eV, but is 64% of their mean size, so it shows little more than that they're small. SiO₂ of ordinary density that was built by bond switching does the same.", "known_errors": "These are in r²SCAN+rVV10, with percentages of the values' mean size. A case's cells scatter by 0.12 eV (33%) on average, as a standard deviation, so a median of five is itself rough. In cells of 22 films, nearly all of light elements, eight k-points, relaxing at the final settings, or single points in a second code (our DFT code) each moved the value by at most 0.006 eV (under 2%) on average, as did eight copies of the cell with one molecule, in the learned potential. A harder search from another seed found a site more than 0.05 eV lower in 1 of 30 cells, by 0.38 eV (57% of that one).", "film_alone": {"atoms_in_a_cell": {"Si": 36, "O": 72}, "density_g_per_cm3": 2.24, "median_gap_at_Γ_eV": {"r²SCAN+rVV10": 6.28, "rev-vdW-DF2": 5.5, "PBE0-D3(BJ)": 8.31, "r²SCAN": 6.41}}, "definitions": "A cell's energy of solution is that of moving one molecule or atom from the vacuum to the lowest site found in that cell, and is negative where it binds. The gas has to stay whole, with no new covalent bond, though it may bind to a metal's ion, and H₂O, NH₃, HF and H₂ to any cation. The potential relaxed it from dozens of starts in each cell, and r²SCAN+rVV10 from the lowest few of those. A real film also has rare sites that cells so small lack, which could hold the first of a gas more tightly. The gas's vibrations are harmonic, with the film held. One whose force constant is negative or under 0.05 eV/Å² is listed as soft, and is raised to that wherever it's used. The film's strain energy is that of its atoms as they stand, with the gas taken away, minus the relaxed film's. Two of the film's atoms count as bonded up to 0.33 Å beyond their covalent radii's sum, but not a metal to a metal, Si or Ge, nor two cations that only share an edge. A bond is listed as broken or made only if their distance also changes by more than 0.5 Å.", "cells_with_a_value": 5, "free_gas_in_r²SCAN+rVV10": {"bonds_Å": [1.168, 1.168], "wavenumbers_per_cm": [650, 650, 1350, 2420]}, "median_energy_of_solution_eV": {"r²SCAN+rVV10": -0.49, "rev-vdW-DF2": -0.41, "PBE0-D3(BJ)": -0.42, "r²SCAN": -0.22}, "methods_with_dispersion_agree": {"on_the_sign": true, "spread_eV": 0.08, "as_a_percent_of_r²SCAN+rVV10's": 16}, "r²SCAN+rVV10's_median_with_the_gas's_zero-point_energy_eV": -0.48, "by_cell": {"cell 1": {"energy_above_the_free_gas_eV": {"r²SCAN+rVV10": -0.54, "rev-vdW-DF2": -0.48, "PBE0-D3(BJ)": -0.49, "r²SCAN": -0.24}, "r²SCAN+rVV10": {"zero-point_energy_above_the_free_gas's_eV": 0.02, "gas's_wavenumbers_per_cm": [30, 40, 60, 90, 120, 640, 640, 1350, 2400], "gas's_bonds_Å": [1.167, 1.171], "nearest_contacts_Å": "C···O 3.04, C···O 3.10, O···O 3.12, O···O 3.13, O···O 3.15, O···O 3.19", "gas's_Bader_charge": -0.02, "from_its_centre_to_the_untouched_film's_nearest_atom_Å": 3.04, "film's_largest_move_Å": "O 0.07", "film's_strain_energy_eV": 0.01, "film's_bonds_changed": "none", "gas's_atoms_from_its_centre_Å": "C 0.00 0.00 -0.01; O 0.57 1.00 -0.21; O -0.57 -1.00 0.21", "film's_atoms_within_4_Å_of_that_centre": "O 1.36 -1.77 -2.07; O 2.38 -0.97 1.72; O -1.81 0.14 -2.66; O 0.21 -0.41 3.20; O -2.31 0.36 2.69; O -2.08 2.88 -0.43; Si 1.49 -1.38 3.01; O -1.14 -2.39 -2.54; O -0.75 2.61 -2.62; O 3.55 -1.58 -0.48; Si 0.36 -2.95 -2.57"}}, "cell 2": {"energy_above_the_free_gas_eV": {"r²SCAN+rVV10": -0.45, "rev-vdW-DF2": -0.36, "PBE0-D3(BJ)": -0.39, "r²SCAN": -0.15}, "r²SCAN+rVV10": {"zero-point_energy_above_the_free_gas's_eV": 0.02, "gas's_wavenumbers_per_cm": ["soft", 50, 70, 80, 110, 630, 640, 1350, 2410], "gas's_bonds_Å": [1.168, 1.169], "nearest_contacts_Å": "O···O 2.85, C···O 2.98, O···O 3.05, O···O 3.11, C···O 3.13, O···O 3.14", "gas's_Bader_charge": -0.01, "from_its_centre_to_the_untouched_film's_nearest_atom_Å": 2.98, "film's_largest_move_Å": "O 0.15", "film's_strain_energy_eV": 0.02, "film's_bonds_changed": "none", "gas's_atoms_from_its_centre_Å": "C 0.00 0.00 0.00; O 0.80 0.77 0.37; O -0.80 -0.77 -0.38", "film's_atoms_within_4_Å_of_that_centre": "O -2.34 1.75 0.61; O 0.00 -1.60 2.69; O 2.66 -1.83 -1.38; O -0.75 -2.73 -2.44; O -3.56 0.38 -1.21; O 1.93 0.17 3.26; O -2.18 -2.53 1.82; Si -3.29 1.88 -0.71; O 1.02 -3.71 -0.73; O -2.18 -0.61 -3.25"}}, "cell 3": {"energy_above_the_free_gas_eV": {"r²SCAN+rVV10": -0.57, "rev-vdW-DF2": -0.41, "PBE0-D3(BJ)": -0.42, "r²SCAN": -0.22}, "r²SCAN+rVV10": {"zero-point_energy_above_the_free_gas's_eV": 0.03, "gas's_wavenumbers_per_cm": [80, 90, 110, 140, 160, 620, 640, 1360, 2420], "gas's_bonds_Å": [1.166, 1.169], "nearest_contacts_Å": "C···O 2.73, O···O 2.89, O···O 2.92, C···O 2.95, O···O 3.02, O···O 3.05", "gas's_Bader_charge": -0.04, "from_its_centre_to_the_untouched_film's_nearest_atom_Å": 2.68, "film's_largest_move_Å": "O 0.13", "film's_strain_energy_eV": 0.04, "film's_bonds_changed": "none", "gas's_atoms_from_its_centre_Å": "C 0.00 0.00 0.00; O 0.79 0.65 0.57; O -0.79 -0.65 -0.57", "film's_atoms_within_4_Å_of_that_centre": "O -1.90 1.74 0.93; O 2.07 -2.09 -0.15; O -1.34 -1.47 2.38; O 0.16 1.20 -2.88; O -3.36 -0.51 1.00; O 2.38 2.00 -1.73; O -0.10 -3.58 0.28; O 3.58 -0.03 -0.49; O 1.12 -1.25 3.21; O -0.66 -1.18 -3.41; Si -3.40 1.10 1.04; Si -2.77 -1.82 1.71; Si -0.42 -0.97 3.59; Si 1.34 -3.51 -0.42; Si -1.50 3.28 1.29; O 0.08 3.66 1.23; Si -0.94 0.38 -3.74; O -0.59 0.63 3.81; O 2.91 0.56 2.56; Si 3.55 1.57 -0.70; O -2.62 -2.91 0.54; Si 3.61 -1.61 -0.31; Si 1.63 1.83 -3.15"}}, "cell 4": {"energy_above_the_free_gas_eV": {"r²SCAN+rVV10": -0.49, "rev-vdW-DF2": -0.43, "PBE0-D3(BJ)": -0.46, "r²SCAN": -0.23}, "r²SCAN+rVV10": {"zero-point_energy_above_the_free_gas's_eV": 0.02, "gas's_wavenumbers_per_cm": ["soft", 50, 50, 70, 130, 640, 650, 1350, 2410], "gas's_bonds_Å": [1.166, 1.172], "nearest_contacts_Å": "C···O 2.98, O···O 3.00, O···O 3.05, O···Si 3.09, C···O 3.14, O···O 3.18", "gas's_Bader_charge": -0.01, "from_its_centre_to_the_untouched_film's_nearest_atom_Å": 2.97, "film's_largest_move_Å": "O 0.16", "film's_strain_energy_eV": 0.01, "film's_bonds_changed": "none", "gas's_atoms_from_its_centre_Å": "C 0.00 0.00 0.00; O -0.18 -0.53 1.03; O 0.17 0.53 -1.03", "film's_atoms_within_4_Å_of_that_centre": "O 0.15 -2.43 -1.72; O 0.83 2.84 0.85; O 2.49 -1.77 -0.77; Si 1.73 -2.61 -1.94; Si 1.10 3.46 -0.64; O -0.12 3.45 -1.68; O -2.47 2.73 -1.14; O 2.93 0.07 2.52; O 2.41 2.77 -1.30; O -2.15 -1.87 -2.68; O -3.68 0.43 -1.31"}}, "cell 5": {"energy_above_the_free_gas_eV": {"r²SCAN+rVV10": -0.47, "rev-vdW-DF2": -0.37, "PBE0-D3(BJ)": -0.41, "r²SCAN": -0.17}, "r²SCAN+rVV10": {"zero-point_energy_above_the_free_gas's_eV": 0.02, "gas's_wavenumbers_per_cm": ["soft", 50, 60, 90, 130, 630, 640, 1350, 2400], "gas's_bonds_Å": [1.168, 1.17], "nearest_contacts_Å": "C···O 2.87, C···O 2.99, O···O 3.05, O···O 3.09, C···O 3.18, O···O 3.19", "gas's_Bader_charge": -0.02, "from_its_centre_to_the_untouched_film's_nearest_atom_Å": 2.85, "film's_largest_move_Å": "O 0.08", "film's_strain_energy_eV": 0.01, "film's_bonds_changed": "none", "gas's_atoms_from_its_centre_Å": "C 0.00 0.00 0.00; O -0.83 0.82 -0.12; O 0.83 -0.82 0.12", "film's_atoms_within_4_Å_of_that_centre": "O 1.55 1.98 1.38; O -1.60 -1.52 -2.01; O -2.52 -1.90 0.38; O 0.65 -0.71 -3.21; Si -0.34 -1.97 -2.92; Si -2.97 -1.75 -1.18; Si 0.62 2.64 2.54; O -0.77 3.10 1.90; Si 3.10 1.54 1.47; O 3.69 0.96 0.09; O 0.45 -3.20 -2.23; O 0.42 1.48 3.64; O -0.71 -3.85 0.59; O -0.61 -0.97 3.82"}}}, "run_times": ["r²SCAN+rVV10 relaxation and vibrations of the free gas, in VASP (3 atoms): 608 s on 16 vCPUs (Intel Xeon).", "single points in r²SCAN+rVV10, then rev-vdW-DF2, then r²SCAN, then PBE0-D3(BJ), in VASP, 16 runs (3 to 111 atoms): 222 to 1,744 s each on 16 vCPUs (AMD EPYC, Intel Xeon).", "r²SCAN+rVV10 relaxation of the film alone, in VASP, 7 runs (108 atoms): 242 to 429 s each on 16 vCPUs (AMD EPYC, Intel Xeon).", "the search for sites and paths with the learned potential PET-MAD-S 1.6, 5 runs (111 atoms): 2,863 to 3,614 s each on 16 vCPUs (AMD EPYC, Intel Xeon).", "r²SCAN+rVV10 relaxation of the gas at a site, in VASP, 18 runs (111 atoms): 229 to 1,121 s each on 16 vCPUs (AMD EPYC, Intel Xeon).", "r²SCAN+rVV10 search for the saddle at a top, in VASP, 9 runs (111 atoms): 349 to 1,244 s each on 16 vCPUs (AMD EPYC, Intel Xeon).", "r²SCAN+rVV10 relaxations from both sides of the highest top, in VASP, 5 runs (111 atoms): 842 to 3,222 s each on 16 vCPUs (AMD EPYC, Intel Xeon).", "single points in r²SCAN+rVV10, in VASP, 10 runs (108 atoms): 251 to 401 s each on 16 vCPUs (AMD EPYC, Intel Xeon).", "r²SCAN+rVV10 vibrations of the gas in the held film, in VASP, 10 runs (111 atoms): 898 to 2,337 s each on 16 vCPUs (AMD EPYC, Intel Xeon)."]}